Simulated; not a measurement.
{"formula": "Li3FeF6", "space_group": "Pna2_1", "property": "spontaneous polarisation and its reversal", "method": {"name": "r²SCAN+U (U = 2.5 eV on Fe), by the Berry phase along a path from a relaxed non-polar structure, at 0 K", "program": "The DFT code, with our own scripts for that structure, the path, the branch and the barrier", "known_error": "In our tests on 22 ferroelectric phases, the polarisation at 0 K was typically 28% from the one measured at finite temperature and usually too high, by half or more in all five with barriers under 5 meV per atom. At worst it was 6.6 times the measured one in SrBi₂Ta₂O₉ and 3.5 times in Sn₂P₂S₆, or 1.9 and 2.3 times other published values, which we took up only after seeing those misses. No measurement tests the barrier or the field."}, "notes": ["The reference was relaxed with its symmetry held, and is given with its own axes, origin and order of sites.", "The reference is the top of the path. Another route could be easier.", "Of five far references that were found, DFT was given only the two that a learned potential, PET-OMat, chose after relaxing each itself. No value here is the potential's.", "References were sought only in the crystal's primitive cell. An antipolar order that needs a larger cell wasn't tried, and could lie far lower, even below the crystal.", "The remaining notes are on the crystal's structure and ground state.", "In our tests on five chlorides and bromides, the gap in r²SCAN with a U was up to 1.5 eV too narrow. We have tested no fluoride, whose gap may be several eV too narrow.", "r²SCAN+U can choose the wrong magnetic order, or give one to a crystal that really has none."], "caution": "Some of these results are doubtful; see the notes after them.", "structure": {"cell": {"a": 9.52, "b": 8.434, "c": 5.003}, "sites": [["Li", "4a", 0.1026, 0.0524, 0], ["Li", "4a", 0.1247, 0.6373, 0.4916], ["Li", "4a", 0.1489, 0.4481, 0.9979], ["Fe", "4a", 0.1287, 0.2587, 0.4985], ["F", "4a", 0.0095, 0.4187, 0.675], ["F", "4a", 0.0205, 0.0918, 0.656], ["F", "4a", 0.0228, 0.2556, 0.1679], ["F", "4a", 0.2305, 0.4409, 0.3512], ["F", "4a", 0.2412, 0.2659, 0.819], ["F", "4a", 0.2489, 0.6092, 0.8155]], "relaxed_in": "r²SCAN+U (U = 2.5 eV on Fe)", "starting_structure": "a calculated one from the Materials Cloud three-dimensional crystals database, as copied in the data set Massive Atomic Diversity"}, "values": {"spontaneous_polarisation_μC_per_cm2": 0, "switching_barrier_upper_bound_meV_per_atom": 13.9, "polar_well_depth_upper_bound_meV_per_atom": 13.9, "ideal_switching_field_upper_bound_MV_per_cm": null, "reference_band_gap_eV": 3.77, "reference_energy_above_the_crystal_meV_per_atom": 13.9, "reference_structure": {"space_group": "P2/c", "cell": {"a": 5.013, "b": 8.359, "c": 9.73, "beta": 92.72}, "sites": [["Li", "2a", 0, 0, 0], ["Li", "2e", 0, 0.2068, 0.25], ["Li", "2e", 0, 0.7908, 0.25], ["Li", "2f", 0.5, 0.6108, 0.25], ["Li", "4g", 0.4931, 0.2995, 0.0213], ["Fe", "2c", 0, 0.5, 0], ["Fe", "2f", 0.5, 0.9892, 0.25], ["F", "4g", 0.1545, 0.3272, 0.3969], ["F", "4g", 0.1801, 0.348, 0.8799], ["F", "4g", 0.1815, 0.0107, 0.8505], ["F", "4g", 0.3179, 0.1417, 0.1289], ["F", "4g", 0.3287, 0.4894, 0.1107], ["F", "4g", 0.3336, 0.1826, 0.6399]]}}, "ground_state": {"method": "r²SCAN+U", "program": "dft", "energy_above_hull_meV_per_atom": 0, "magnetic_order": "ferromagnetic", "kind_of_order_is_decided_in_this_method": false}, "notes_on_the_results": {"notes": ["The polarisation is under 0.3 μC/cm², which the calculation doesn't resolve, and is given as 0. The polarisation is the change from the reference, a non-polar structure halfway to the reversed crystal, on the one branch that the Berry phase follows over 7 points of a path from there to the crystal, which are interpolated and not relaxed. It is the charge that this route carries, and one that moves other atoms, or turns whole molecules, can give another size or the opposite sign.", "No switching field is given, since the polarisation is under 1 μC/cm².", "The path has a gap at every point that was calculated.", "The search went on to far references, which take a large shear, or a shift of over 1.2 Å for some atom or 0.56 Å as a root mean square. Their paths' values are printed only for comparison, since a real crystal may well not switch by so long a route.", "A far one, in space group Pnma, lies 84.3 meV per atom above the crystal. Its unrelaxed path's barrier is 84.3 meV per atom, and it carries 0.2 μC/cm².", "A far one, in space group P2/c, lies 101 meV per atom above the crystal. Its unrelaxed path's barrier is 124 meV per atom, and it carries 0.2 μC/cm².", "The remaining notes are on the crystal's structure and ground state.", "The magnetic order is undecided, since the lowest states are too close to rank with confidence.", "The gap depends on the order: in r²SCAN+U and on the same k-points, another state, with opposed spins and no net moment, has a gap that is 0.05 eV wider."]}, "run_times": {"this_property": ["r²SCAN+U relaxation, 5 runs (40 atoms, 24 k-points, spin-polarised): from 15 s (2 steps) to 55 s (17 steps) on 16 vCPUs (AMD EPYC), summing to 2.4 min.", "r²SCAN+U single point, 3 runs (40 atoms, spin-polarised): from 26 s (90 k-points) to 37 s (108 k-points) on 16 vCPUs (AMD EPYC), summing to 93 s.", "r²SCAN+U single point with band energies, 6 runs (40 atoms, spin-polarised): from 25 s (90 k-points, bands at 11 k-points) to 2.3 min (90 k-points, bands at 59 k-points) on 16 vCPUs, summing to 5.7 min.", "r²SCAN+U single point with Berry-phase polarisation, 38 runs (40 atoms, spin-polarised): from 15 s (45 k-points) to 36 s (60 k-points) on 16 vCPUs, summing to 16 min.", "The learned potential PET-OMat, screening of polarisation-switching paths (40 atoms, 5 paths): 68 s on 4 vCPUs (AMD EPYC).", "Together these used 6.9 vCPU-hours."]}}